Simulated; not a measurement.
{"formula": "Pd5Au2", "space_group": "C2/c", "property": "electric field gradients and quadrupole couplings", "method": {"name": "r²SCAN", "program": "our DFT code", "known_error": "These runs use our DFT code's usual PAW data, as the ground state did."}, "notes": ["The gradients are for atoms at rest. Vzz is the tensor's principal value of largest size. A coupling is the size of eQVzz/h, for the isotope's tabulated quadrupole moment Q (Stone, IAEA, INDC(NDS)-0833, 2021). A site's number counts its element's sites in the structure's order.", "Spin–orbit coupling is left out, which can move the gradients at and beside Au. In our tests it moved some heavy elements' by next to nothing, and Bi's in Bi₂Se₃ by over half.", "The gradients are those of the magnetic state, whose order, uneven filling of the orbitals or slight distortion can give a site a gradient or an asymmetry that the structure's symmetry forbids. Where it makes a site's atoms differ, the largest is given. An NQR line leaves out the hyperfine field of that order, which would split it."], "caution": "Some of these results are doubtful; see the notes after them.", "structure": {"cell": {"a": 12.549, "b": 4.837, "c": 7.258, "beta": 91.91}, "sites": [["Pd", "4e", 0, 0.1644, 0.25], ["Pd", "8f", 0.1452, 0.1657, 0.965], ["Pd", "8f", 0.2151, 0.3328, 0.3195], ["Au", "8f", 0.0731, 0.3323, 0.6061]], "relaxed_in": "r²SCAN", "starting_structure": "a calculated one from the Alexandria database"}, "values": {"sites": {"Pd1": {"Vzz_1e21_V_per_m2": 2.47, "asymmetry": 0.66, "isotope": "105Pd", "quadrupole_coupling_size_MHz": 39.4, "highest_NQR_line_MHz": 11.0}, "Pd2": {"Vzz_1e21_V_per_m2": -1.8, "asymmetry": 0.78, "isotope": "105Pd", "quadrupole_coupling_size_MHz": 28.7, "highest_NQR_line_MHz": 7.87}, "Pd3": {"Vzz_1e21_V_per_m2": -2.94, "asymmetry": 0.47, "isotope": "105Pd", "quadrupole_coupling_size_MHz": 46.9, "highest_NQR_line_MHz": 13.5}, "Au": {"Vzz_1e21_V_per_m2": -0.65, "asymmetry": 0.97, "Vzz_axis": "at 16° to its shortest bond (to Pd)", "isotope": "197Au", "quadrupole_coupling_size_MHz": 8.56, "highest_NQR_line_MHz": 4.9}}}, "ground_state": {"method": "r²SCAN", "program": "our DFT code", "energy_above_hull_meV_per_atom": 39, "magnetic_order": "ferromagnetic"}, "notes_on_the_results": {"notes": ["At Au, a coarser mesh of k-points changes the gradient by 17%.", "By Löwdin's projections in our DFT code, Au's d orbitals hold 9.73 electrons, and dxy + dx²−y² − (dxz + dyz)/2 − dz² is +0.01, with z along the axis of Vzz. These counts move charge from anions to cations, so they compare only between sites with like neighbours, and to about 0.03 electron. A positive imbalance makes Vzz more positive, but uneven p orbitals, which aren't counted, often outweigh it.", "The gradient at Pd1, Pd2 and Pd3 is what is left of large parts that cancel. In our repeats of gradients over 0.3 × 10²¹ V/m² that passed our other checks, our DFT code's and VASP's sizes differed by over a quarter at 3 of 36 sites of Pd.", "The gradient at Au is less sure than the known error says. Those of linear gold(I) were 11 to 38% too small, and those of square-planar gold(III) up to 1.9 mm/s off, most of all where the measured one is near zero.", "At Pd1, Pd2 and Pd3, a coarser mesh of k-points may change the gradient by up to a quarter, or by 0.04 × 10²¹ V/m² where it is small.", "Where the asymmetry is near 1, Vzz's sign and axis say little.", "The remaining notes are on the crystal's structure and ground state.", "DFT often gives a metal weak moments that the real one lacks, so this one's may not be real."]}, "run_times": {"this_property": ["Our DFT code, r²SCAN single point with electric field gradients (14 atoms, 900 k-points, spin-polarised): 2.5 min on 16 vCPUs (Intel Xeon).", "Our DFT code, r²SCAN single point with electric field gradients on a coarser k-mesh as a check (14 atoms, 400 k-points, spin-polarised): 2.3 min on 16 vCPUs (Intel Xeon).", "Our DFT code, r²SCAN single point (14 atoms, 400 k-points, spin-polarised): 80 s on 16 vCPUs (Intel Xeon).", "Together these used 99 vCPU-minutes."]}}